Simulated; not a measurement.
{"formula": "BaSO4", "space_group": "Pnma", "property": "orbital make-up of the electronic states", "method": {"name": "r²SCAN, with Löwdin's projections of the states", "program": "our DFT code", "known_error": "In our tests on 61 crystals, our DFT code and VASP agreed within 0.05 eV on a centre and 1 point on a share nine times in ten, but another choice of orbitals often changes a share by 10 to 60% of itself, and typically moves a centre by 0.1 eV, or by 0.3 for an early metal's d and 0.7 for a metal's p."}, "notes": ["Our DFT code projects the states on free atoms' orbitals, made orthogonal by Löwdin's method, and our own script averages over energy, so counts and shares are approximate.", "A shell's centre is the mean energy of the middle 80% of its filled states, over all its element's atoms, and its marks are the means around their 10% and 90% points. Its count includes its share of the bonds, so a formally empty shell has one too.", "What a shell has below the lowest energy that is counted, as in the 2s bands of N, O and F, is left out, so its count can be short.", "Energies are from the valence-band top, and states are counted down to −12 eV, or −17 for Ba 5p. A shell may have gaps between its marks, so its centre is a mean and needn't be a level. Weight in a distant band can pull a mark far out, and the centre too.", "The shares of the highest filled and the lowest empty state are means over any states that are degenerate with them. Those within 0.3 eV can differ, since a flatter band nearby can outweigh that state.", "The empty d shell of Ba is projected on for the shares, and not for the counts.", "The d shell of Ba is wide enough to take in part of the neighbours' states, so its weight in the filled states can be too high.", "These states are calculated without spin–orbit coupling, which would split Ba 5p.", "The remaining notes are on the crystal's structure and ground state.", "The gap in r²SCAN is typically 20 to 30% too narrow, by our tests."], "caution": "Some of these results are doubtful; see the notes after them.", "structure": {"cell": {"a": 8.905, "b": 5.454, "c": 7.177}, "sites": [["Ba", "4c", 0.1845, 0.25, 0.1577], ["S", "4c", 0.0635, 0.25, 0.6906], ["O", "4c", 0.1851, 0.25, 0.5502], ["O", "4c", 0.4135, 0.25, 0.8942], ["O", "8d", 0.0807, 0.0291, 0.8115]], "relaxed_in": "r²SCAN", "starting_structure": "a calculated one from the Materials Project"}, "values": {"filled_shells": {"Ba 5p": {"electrons_per_atom": 6.0, "centre_eV": -9.97, "lower_mark_eV": -10.3, "upper_mark_eV": -8.3}, "S 3p": {"electrons_per_atom": 1.2, "centre_eV": -5.71, "lower_mark_eV": -6.0, "upper_mark_eV": -4.4}, "O 2p": {"electrons_per_atom": 5.0, "centre_eV": -2.5, "lower_mark_eV": -6.3, "upper_mark_eV": -0.2}}, "shares_within_0.3_eV_of_the_valence_band_top_percent": {"O 2p": 98, "Ba 5d": 1, "the rest": 1}, "shares_within_0.3_eV_of_the_conduction_band_bottom_percent": {"Ba 5d": 18, "O 2p": 4, "S 3p": 2, "the rest": 76}, "shares_of_the_highest_filled_state_percent": {"O 2p": 99, "the rest": 1}, "shares_of_the_lowest_empty_state_percent": {"Ba 5d": 5, "O 2p": 3, "S 3p": 1, "the rest": 91}}, "ground_state": {"method": "r²SCAN", "program": "our DFT code", "energy_above_hull_meV_per_atom": 0, "magnetic_order": "none"}, "notes_on_the_results": {"notes": ["The highest energy at which Ba 5p holds most of the states is −9.77 eV, and the next band begins 1.05 eV above that.", "The rest of the states lies in shells that aren't named, such as most elements' outer s, or in no orbital, as between the atoms. At the conduction-band bottom it is so large that the named shells are a poor description. Most metals' empty p shells aren't projected on, so their neighbours' counts and shares take in part of that weight.", "The remaining notes are on the crystal's structure and ground state.", "The crystal's relaxation began in space group P2_12_12_1 with 24 atoms in the primitive cell, and ended within 0.03 Å of the higher symmetry of space group Pnma.", "Learned potentials relaxed some other structures of this formula and put them higher, and DFT didn't calculate them, so one may still be lower."]}, "run_times": {"this_property": ["Our DFT code, r²SCAN single point with density of states, 2 runs (24 atoms, 60 k-points, 560-point k-mesh for the density of states): 69 to 78 s each on 16 vCPUs (AMD EPYC).", "Of these, the runs added for the analysis of the shells (methods run: r²SCAN) used 18 vCPU-minutes.", "Of these, the runs added for the analysis of the band edges (methods run: r²SCAN) used 21 vCPU-minutes.", "A calculation may also rest on runs that weren't added for it."]}}